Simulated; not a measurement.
{"formula": "In2GaVO6", "space_group": "R3", "property": "band gap and magnetic moments under pressure", "method": {"name": "r²SCAN+U (U = 1 eV on V), from cells of slightly less and more volume with the shape and atoms relaxed, at 0 K", "program": "dft", "known_error": "In our tests of r²SCAN on nine mostly stiff crystals without moments, the gap's dE/d ln V was on average 1.0 eV from the measured one and its dE/dP 7 meV per GPa, though a soft crystal's error per GPa can be many times that, and those tests say nothing of a magnet's slopes."}, "notes": ["The remaining notes are on the crystal's structure and ground state.", "In our tests on oxides, the gap in r²SCAN with a U missed measured ones by 0.5 eV on average, and was about as often too wide as too narrow.", "r²SCAN+U can choose the wrong magnetic order, or give one to a crystal that really has none."], "caution": "Some of these results are doubtful; see the notes after them.", "values": {"gap_slope_with_pressure_meV_per_GPa": 1.1, "gap_slope_with_log_volume_eV": -0.2, "least_direct_gap_slope_with_log_volume_eV": null, "log_moment_slope_with_log_volume": 0.14, "hydrostatic_bulk_modulus_GPa": 188}, "structure": {"cell": {"a": 5.274, "c": 13.899}, "sites": [["In", "3a", 0, 0, 0], ["In", "3a", 0, 0, 0.4988], ["Ga", "3a", 0, 0, 0.2159], ["V", "3a", 0, 0, 0.7142], ["O", "9b", 0.0523, 0.7046, 0.2823], ["O", "9b", 0.0551, 0.3538, 0.7838]], "relaxed_in": "r²SCAN+U (U = 1 eV on V)", "starting_structure": "a calculated one from the Alexandria database"}, "ground_state": {"method": "r²SCAN+U", "program": "dft", "energy_above_hull_meV_per_atom": 51, "band_gap_eV": 1.16, "magnetic_order": "antiferromagnetic"}, "notes_on_the_results": {"notes": ["With 2% less and more volume (steps of 0.02 in ln V), and the shape and atoms relaxed, in the same magnetic order, the pressure changes by +3.90 and −3.60 GPa, which is a bulk modulus of 188 GPa. Each 1% of volume changes a by 0.25% and c by 0.51%.", "The r²SCAN+U gap changes by 0 meV when squeezed and by −8 meV when stretched, so dE/d ln V is −0.20 eV and dE/dP is 1.1 meV per GPa. The two sides differ, so that slope is rough.", "The least direct gap changes by +5 meV when squeezed and by −14 meV when stretched. Those make no single slope. The squeezed side alone gives a dE/d ln V of −0.27 eV and the stretched side −0.69, and neither counts as a result.", "The integral of the spin density's size, which is 0.21 μB per atom, changes by −0.27% when squeezed and by +0.28% when stretched, so d ln m/d ln V is 0.14.", "A slope of under 1 eV in the volume is within the method's error, so even its sign is unsure."]}, "run_times": {"this_property": ["r²SCAN+U relaxation in a fixed cell, 11 runs (20 atoms, 196 k-points, spin-polarised): from 2.1 min (3 steps) to 4.2 min (6 steps) on 16 vCPUs (AMD EPYC), summing to 37 min.", "r²SCAN+U single point with band energies, 3 runs (20 atoms, 196 k-points, spin-polarised): from 49 s to 57 s (both of those: bands at 53 k-points) on 16 vCPUs (AMD EPYC), summing to 2.6 min.", "Together these used 11 vCPU-hours."]}}